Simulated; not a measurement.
{"formula": "C2H3AgN4", "space_group": "C2/c", "property": "dielectric response", "method": {"name": "r²SCAN perturbation theory for the field, and r²SCAN+rVV10 finite displacements for the vibrations, at 0 K", "program": "dft", "known_error": "In our tests against measurements, in r²SCAN, electronic permittivities under 5, in transition metals' compounds, were typically 10% off (4 crystals), and static ones under 20 were 4% off (85, mostly measured at room temperature), but no tested crystal was molecular or hydrogen-bonded."}, "notes": ["Harmonic stretches of bonds to H lie several per cent above the real ones.", "Any group that turns in the real crystal, and would add to the static permittivity, is held here in one orientation.", "The indices and the reflectance, at normal incidence, hold well below the gap and above the vibrations, and the polarisability is by Clausius and Mossotti's relation. A single permittivity is a mean over directions, and the single index and the reflectance follow from the mean electronic permittivity. The principal indices are listed lowest first, and the birefringence is their spread.", "Tensors have x along a and y in the plane of a and b, and a Born tensor is that of the atom at its site's listed position, with a row for each direction of the field. An element's sites are numbered in the structure's order.", "The listed frequencies are harmonic, at Γ and transverse, with each degenerate set given once. Stability away from Γ wasn't calculated.", "The remaining notes are on the crystal's structure and ground state.", "Another structure of this formula may hold other molecules, as an isomer does, and then isn't a form of the same compound.", "The gap in r²SCAN+rVV10 is typically 20 to 30% too narrow, by our tests."], "caution": "The crystal's structure or ground state is in some doubt; see the notes after the results.", "structure": {"cell": {"a": 9.463, "b": 11.384, "c": 7.483, "beta": 96.68}, "sites": [["Ag", "8f", 0.1222, 0.1191, 0.1268], ["C", "8f", 0.0681, 0.3727, 0.5467], ["C", "8f", 0.1227, 0.2594, 0.6218], ["N", "8f", 0.0737, 0.1545, 0.565], ["N", "8f", 0.1475, 0.0759, 0.6723], ["N", "8f", 0.2249, 0.246, 0.7596], ["N", "8f", 0.2376, 0.1299, 0.7894], ["H", "8f", 0.0404, 0.3871, 0.9216], ["H", "8f", 0.0633, 0.3726, 0.4004], ["H", "8f", 0.1356, 0.4451, 0.6007]], "relaxed_in": "r²SCAN+rVV10", "starting_structure": "a measured one from the Crystallography Open Database"}, "values": {"static_permittivity": 4.31, "electronic_permittivity": 3.18, "ionic_permittivity": 1.13, "refractive_index": 1.78, "principal_refractive_indices": [1.633, 1.853, 1.854], "birefringence": 0.221, "reflectance_below_the_gap": 0.079, "electronic_polarisability_Å3_per_formula_unit": 10.1, "static_permittivity_tensor": [[4.07, 0, -0.14], [0, 4.11, 0], [-0.14, 0, 4.75]], "electronic_permittivity_tensor": [[2.94, 0, 0.37], [0, 3.43, 0], [0.37, 0, 3.16]], "born_charges_e": [{"site": "Ag", "mean": 1.09, "tensor": [[0.94, 0.17, 0.17], [0.09, 1.19, -0.06], [0.19, 0.06, 1.15]]}, {"site": "C1", "mean": -0.09, "tensor": [[-0.08, 0.02, -0.03], [0.13, -0.14, 0.08], [-0.12, 0.04, -0.04]]}, {"site": "C2", "mean": 0.42, "tensor": [[0.34, -0.11, 0.17], [-0.14, 0.55, -0.16], [0.12, -0.11, 0.36]]}, {"site": "N1", "mean": -0.57, "tensor": [[-0.45, 0.09, -0.19], [-0.17, -0.62, -0.19], [-0.27, 0.25, -0.64]]}, {"site": "N2", "mean": -0.22, "tensor": [[-0.18, -0.32, 0.08], [-0.17, -0.51, -0.28], [0.27, -0.33, 0.02]]}, {"site": "N3", "mean": -0.6, "tensor": [[-0.42, -0.19, -0.04], [0.02, -0.9, 0.19], [-0.09, -0.18, -0.48]]}, {"site": "N4", "mean": -0.29, "tensor": [[-0.46, 0.29, -0.16], [0.15, 0.18, 0.17], [-0.15, 0.16, -0.57]]}, {"site": "H1", "mean": 0.08, "tensor": [[0, -0.02, 0.08], [-0.05, 0.07, 0.02], [0.03, -0.01, 0.16]]}, {"site": "H2", "mean": 0.07, "tensor": [[0.22, 0.02, -0.05], [0, 0.04, 0.04], [0.03, -0.01, -0.04]]}, {"site": "H3", "mean": 0.11, "tensor": [[0.09, 0.02, -0.03], [-0.04, 0.14, -0.01], [-0.01, 0.03, 0.09]]}], "infrared_active_frequencies_cm-1": [51, 66, 96, 99, 116, 131, 132, 142, 144, 160, 166, 177, 198, 202, 220, 225, 230, 316, 322, 406, 407, 706, 707, 719, 720, 736, 737, 1007, 1011, 1050, 1056, 1059, 1067, 1109, 1114, 1128, 1132, 1157, 1158, 1250, 1254, 1388, 1396, 1398, 1399, 1457, 1472, 1488, 1491, 1513, 1514, 3028, 3029, 3101, 3102, 3126, 3126], "permittivity_that_each_adds": [0.0, 0.4, 0.13, 0.03, 0.03, 0.09, 0.0, 0.03, 0.06, 0.03, 0.02, 0.04, 0.0, 0.07, 0.08, 0.03, 0.04, 0.0, 0.0, 0.01, 0.0, 0.0, 0.0, 0.0, 0.0, 0.0, 0.0, 0.0, 0.0, 0.0, 0.0, 0.0, 0.0, 0.0, 0.0, 0.0, 0.0, 0.0, 0.01, 0.0, 0.0, 0.01, 0.0, 0.0, 0.0, 0.0, 0.0, 0.0, 0.0, 0.0, 0.0, 0.0, 0.0, 0.0, 0.0, 0.0, 0.0], "other_optical_frequencies_cm-1": [36, 54, 58, 65, 76, 97, 107, 114, 124, 141, 141, 142, 154, 173, 179, 179, 189, 210, 228, 257, 342, 345, 402, 409, 718, 718, 722, 725, 735, 737, 1004, 1006, 1049, 1053, 1058, 1067, 1110, 1113, 1131, 1131, 1153, 1154, 1247, 1251, 1395, 1396, 1409, 1411, 1454, 1460, 1477, 1478, 1515, 1518, 3032, 3032, 3099, 3100, 3125, 3125], "highest_polar_longitudinal_frequency_cm-1": 3126}, "ground_state": {"method": "r²SCAN+rVV10", "program": "dft", "energy_above_hull_meV_per_atom": 287, "magnetic_order": "none"}, "notes_on_the_results": {"notes": ["Of the 1.13 that the ions add to the mean permittivity, 0.40 comes from the vibration at 66 cm⁻¹ (kinetic energy 45% Ag, 31% N and 21% C) and 0.13 from that at 96 cm⁻¹ (68% Ag and 23% N). The polar vibrations' mean frequency, weighted by what each adds and taken over inverse squares, is 93 cm⁻¹.", "The lowest optical vibration's kinetic energy is 93% Ag, and the highest one's 91% H.", "The structure's symmetry forbids piezoelectricity.", "The remaining notes are on the crystal's structure and ground state.", "The crystal's strongest bonds, judged by their lengths, formed layers before its relaxation, and now form a three-dimensional network.", "Another structure of this formula, in space group C2/c too but with its atoms arranged differently, lies 73 meV per atom below the crystal."]}, "run_times": {"this_property": ["r²SCAN+rVV10 finite-difference Γ-point phonons with their ground state (40 atoms, 3×3×3 k-mesh): 3.0 min on 16 vCPUs (AMD EPYC).", "r²SCAN DFPT permittivity and Born charges with their ground state (40 atoms, 3×3×3 k-mesh, further k-points of its own for the field's response): 12 s on 16 vCPUs (AMD EPYC).", "Together these used 52 vCPU-minutes."]}}